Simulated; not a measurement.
{"formula": "Y2CoIr4Si3", "space_group": "P-4m2", "property": "magnetocrystalline anisotropy and orbital moments", "method": {"name": "r²SCAN with spin–orbit coupling, in the projected form, by second variation, summed by tetrahedra", "program": "dft", "known_error": "On 20 ferromagnetic metals in our tests, given their measured structures and orders, it had the measured easy direction for 16 and the anisotropy constant within a factor of two for 10, but another order can reverse its sign. r²SCAN has no unique form for spins that can tilt. On 60 random magnets with small cells, in the DFT code but with smearing, older PAW data and coarser k-meshes, the spin–orbit part in its multicollinear form, which we trust less, differed from the projected form's by a median of 21%, and had the other sign for 6. In the projected form, second variation came within 10% of self-consistent runs for 56 of the 58 of those that had both."}, "notes": ["With so heavy an element, second variation can be a third off a self-consistent result.", "The anisotropy is for 0 K, and includes the dipolar energy. We haven't tested the orbital moments against measurements.", "An element's sites are numbered as they come in the structure.", "The remaining notes are on the crystal's structure and ground state.", "r²SCAN puts the magnetic metals Cr, Fe and Co too low in energy beside many of their compounds, so one that has been made can seem unstable, most of all where that element is among its competing phases.", "r²SCAN can give a metal moments that are too large, or that the real one lacks, and can choose the wrong order."], "caution": "The crystal's structure or ground state is in some doubt; see the notes after the results.", "structure": {"cell": {"a": 4.088, "c": 9.892}, "sites": [["Y", "2g", 0, 0.5, 0.2478], ["Co", "1a", 0, 0, 0], ["Ir", "1c", 0.5, 0.5, 0.5], ["Ir", "1d", 0, 0, 0.5], ["Ir", "2g", 0, 0.5, 0.8681], ["Si", "1b", 0.5, 0.5, 0], ["Si", "2g", 0, 0.5, 0.6299]], "relaxed_in": "r²SCAN", "starting_structure": "a calculated one from the Alexandria database"}, "values": {"anisotropy_constant_MJ_per_m3": -1.24, "anisotropy_energy_meV_per_magnetic_atom": -1.3, "easy_plane_at_right_angles_to": "c", "direction_is_clear_of_the_k_point_error": true, "spin_magnetisation_T": 0.14, "orbital_moments_μB": {"spins along c": {"Y": -0.021, "Co": 0.096, "Ir1": -0.004, "Ir3": 0.018, "Si2": 0.003}, "spins along a": {"Y": -0.005, "Co": 0.108, "Ir1": 0.005, "Ir3": 0.015, "Si2": -0.003}}}, "ground_state": {"method": "r²SCAN", "program": "dft", "energy_above_hull_meV_per_atom": 26, "magnetic_order": "ferromagnetic", "kind_of_order_is_decided_in_this_method": false}, "notes_on_the_results": {"notes": ["Spin–orbit coupling is added to the collinear state by second variation. In r²SCAN the spin moments within atomic spheres are Y −0.05, Co 2.02, Ir3 0.18 μB.", "The spins lie in the plane at right angles to c. Along c they cost 1.28 meV per magnetic atom more, so K = −1.24 MJ/m³, to within about 0.16 from the k-points and how they are summed.", "In meV per magnetic atom, the energy along a less that along c is made of −1.18 from spin–orbit coupling in second variation with smearing, −0.08 from removing the smearing and −0.02 from the dipolar fields between the atoms (without a sample's shape). Half the change in each element's spin–orbit energy is Y +0.03, Co +0.02, Ir −0.83, Si +0.00. That splits what two elements cause together equally between them, and would add up to the first part if second order were exact. Here the shares add up to −0.79, which is far from it, so they are at best a rough guide to which element causes the anisotropy.", "Orbital moments are means over a site's atoms, projected on orthogonalised (Löwdin) atomic orbitals, in second variation, and positive where parallel to the atom's spin.", "The anisotropy field 2|K|/M would be 21.9 T, but no field, magnetic hardness or energy product is given as a value where μ₀M is under 0.2 T.", "The dipolar part is summed over the spin density of the run without spin–orbit coupling. It leaves out each atom's field on itself, taking an atom to be all the points that lie nearest to it.", "In its projected form, r²SCAN sees the spin density only along the direction that is being tested, so a tilt of the spins away from that direction has no exchange field.", "The finest k-mesh has 8,748 points. The directions' energies are summed on it by tetrahedra, which have no smearing but converge more slowly with the k-mesh. The density, the spin and orbital moments and the elements' shares have a Gaussian smearing of 0.1 eV. The PAW data and the cutoff, of 627 eV, are the defaults of the DFT code.", "The remaining notes are on the crystal's structure and ground state.", "The magnetic order is undecided, since the lowest states are too close to rank with confidence."]}, "run_times": {"this_property": ["r²SCAN single point (10 atoms, 324 k-points, spin-polarised): 63 s on 4 vCPUs (Intel Xeon).", "NumPy and SciPy, dipolar sum over the spin density: 8 s on 4 vCPUs (Intel Xeon).", "r²SCAN single point with force-theorem magnetic anisotropy, continued from the converged state, 2 runs (10 atoms, 324 k-points, spin-polarised): 8.6 min (2,592-point k-mesh for the non-self-consistent bands) and 20 min (8,748-point k-mesh for the non-self-consistent bands) on 4 vCPUs (Intel Xeon).", "Together these used 2.0 vCPU-hours."]}}